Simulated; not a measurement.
{"what": "The passage of one Sn atom through graphene with a divacancy whose 4 rim atoms are replaced by N and O in turn.", "series": ["Metals through graphene with a divacancy whose 4 rim atoms are replaced by N and O in turn (the metal changes)", "Sn through openings in graphene (the opening changes)"], "method": "Plane-wave PAW DFT in our DFT code, with a smooth cutoff about 540 eV, Gaussian smearing of 0.05 eV, a dipole correction and a search for lower electronic states at each minimum and top. Structures, and every value that names no other method, are from r²SCAN+rVV10 on a shifted 2×2 k-mesh, at its own lattice constant. The values of HSE06+rVV10, rev-vdW-DF2, RPBE are single points at those structures, and not their own minima or saddles. HSE06's rVV10 has our DFT code's own fitted damping. RPBE has no dispersion. Each value under energies includes the change that r²SCAN+rVV10 gave on a shifted 4×4 k-mesh. The periodic cell is neutral, with one guest, and the sheet free-standing, with no substrate, metal film or field. Energies are static, with no zero-point or thermal terms, and with collinear spin and no spin–orbit coupling.", "search": "The learned potential PET-MAD-S 1.6 proposed the structures: it dropped the atom on up to ten spots of each face (or of one, where they're alike) and put it at 16 random places in the sheet, all within 2.5 Å of the defect's middle, and relaxed 15 ways through, of which 1 had its minima relaxed in DFT. The minima and tops given here were then relaxed in r²SCAN+rVV10, with every atom free and the cell fixed, the tops by a climbing elastic band. The atom was also dropped into the widest channel in r²SCAN+rVV10 itself. The path is the lowest over all those hops, which may be joined through copies by symmetry. Hops that looked far lower than the highest weren't climbed. No path was tried on which the atom stays behind in place of one of the sheet's, so a lower route may exist.", "lab_check": "The barriers are unchecked, as we found no measured one for a metal's passage through a known opening. Against related measurements, mostly on supported sheets or bulk crystals, r²SCAN+rVV10 missed two of our marks. Taking a top under the free atom's energy plus 0.3 eV as passable, it gave 4 of 5 reported outcomes (3 of them inferred with DFT's help), but not the only one that was blocked, Au at bilayer silica. For K on graphene it gave a binding 46% (0.46 eV) stronger, and a height just over 7% lower, than those on graphite, against marks of 25% and 7%. It met our marks on 6 bond lengths in graphene's holes (1.2% off on average; 4 are EXAFS fits of N-doped carbon powders) and on adatoms' sites and magnetism (5 of 6 right, but not Co's site).", "known_errors": "The search can miss a lower path or minimum. A second one, with other random starts and twice the effort, moved 5 of 58 random cases' barriers by over 0.1 eV: one down by 0.4 eV (53%), and four up by 8 to 14%. Another learned potential led DFT to a barrier over 0.1 eV lower in 2 of 27 (by 4 to 5%), and to such a deeper minimum in 1 of 28 (by 7% of its binding). Cells about twice as large moved 10 barriers by 0.05 eV on average (1.5% of their mean, but 45% of the smallest), and their binding energies by up to 7%, though the cases that depend most on the k-mesh weren't among them. In 4 cases VASP, on the same structures, differed by up to 0.02 eV in the barrier (at most 8%) and up to 0.13 eV in the binding energy (29% of that one).", "definitions": "A minimum counts if the guest has pulled none of the sheet's atoms from its place and lies within 3.3 Å of the defect's axis, or else only where no other was found. A landing is the lowest such one that an atom dropped from that side relaxed into, which can lie within the sheet, or at which the proposed paths stopped at over 0.5 Å from the middle on that side, if the way from there has the same top. A barrier is the path's top over that landing, so it leaves out the energy to get away again afterwards. The binding energy is the free atom's and the empty sheet's, less that of the deepest minimum that counts, which needn't lie on the path. A height is over the sheet's middle plane, as that lies about the atom. The solid metal is β-Sn.", "empty_sheet": {"cell": "C66O2N2", "unstrained_lattice_constant_A": 2.455, "faces_are_alike": true, "widest_straight_channel_radius_to_the_nuclei_A": 1.89, "buckling_A": 0.01, "cell_moment_muB": {"r²SCAN+rVV10": 0.0, "HSE06+rVV10": 0.0, "rev-vdW-DF2": 0.0, "RPBE": 0.0}, "work_function_of_the_upper_face_eV": 4.34, "about": "This is the lowest form that was found from starts near the plain cut. One whose atoms have hopped to other sites could be lower.", "largest_move_as_the_opening_relaxed_A": 0.11}, "free_atom_moment_muB": {"r²SCAN+rVV10": 2.0, "HSE06+rVV10": 2.0, "rev-vdW-DF2": 2.0, "RPBE": 2.0}, "energies": {"barrier_from_above_eV": {"r²SCAN+rVV10": 2.17, "HSE06+rVV10": 2.21, "rev-vdW-DF2": 2.24, "RPBE": 2.12}, "binding_energy_eV": {"r²SCAN+rVV10": 2.69, "HSE06+rVV10": 2.65, "rev-vdW-DF2": 2.59, "RPBE": 1.6}, "top_over_the_free_atom_eV": {"r²SCAN+rVV10": -0.52, "HSE06+rVV10": -0.44, "rev-vdW-DF2": -0.35, "RPBE": 0.52}, "deepest_minimum_over_the_solid_metal_eV": {"r²SCAN+rVV10": 0.7}, "top_over_the_solid_metal_eV": {"r²SCAN+rVV10": 2.87}, "deepest_minimum_over_an_adatom_on_the_perfect_sheet_eV": {"r²SCAN+rVV10": -2.22, "HSE06+rVV10": -2.19, "rev-vdW-DF2": -2.12, "RPBE": -1.62}, "top_over_an_adatom_on_the_perfect_sheet_eV": {"r²SCAN+rVV10": -0.06, "HSE06+rVV10": 0.02, "rev-vdW-DF2": 0.12, "RPBE": 0.5}}, "agreement": {"barrier_from_above": "The 4 functionals span 0.12 eV (6% of r²SCAN+rVV10's value), and agree on the sign.", "binding_energy": "The 4 functionals span 1.09 eV (41% of r²SCAN+rVV10's value), and agree on the sign.", "top_over_the_free_atom": "The 4 functionals span 1.04 eV (200% of r²SCAN+rVV10's value), and differ in sign."}, "rates": {"about": "log₁₀ of the passages a second of an atom at the upper landing, by Arrhenius's law with an assumed, and not calculated, attempt frequency of 10¹³ per second. It leaves out getting away on the far side, and the atom's leaving by easier ways.", "at_100_C": {"r²SCAN+rVV10": -16.3, "HSE06+rVV10": -16.8, "rev-vdW-DF2": -17.3, "RPBE": -15.6, "spread_in_decades": 1.6}, "at_400_C": {"r²SCAN+rVV10": -3.2, "HSE06+rVV10": -3.5, "rev-vdW-DF2": -3.8, "RPBE": -2.9, "spread_in_decades": 0.9}}, "landing_from_above": {"height_A": 1.31, "nearest_neighbours_A": {"N": [2.23, 2.23], "O": [2.3, 2.31]}, "guest_hirshfeld_moment_muB": 0.0, "guest_bader_charge_e": 1.35, "largest_move_of_a_sheet_atom_A": 0.17, "cell_moment_muB": {"r²SCAN+rVV10": 0.0, "HSE06+rVV10": 0.0, "rev-vdW-DF2": 0.0, "RPBE": 0.0}, "work_function_of_the_upper_face_eV": 3.66}, "top_of_the_path": {"height_A": 0.21, "nearest_neighbours_A": {"N": [2.02, 2.22], "O": [2.06], "C": [2.06]}, "guest_hirshfeld_moment_muB": 0.0, "guest_bader_charge_e": 1.89, "sheet_bonds_opened": ["C–O from 1.37 to 2.68 Å"], "largest_move_of_a_sheet_atom_A": 1.57, "cell_moment_muB": {"r²SCAN+rVV10": 0.0, "HSE06+rVV10": 0.0, "rev-vdW-DF2": 0.0, "RPBE": 0.0}, "work_function_of_the_upper_face_eV": 3.94, "energy_of_bending_the_sheet_alone_eV": 4.45}, "path": {"about": "From above to below, in r²SCAN+rVV10, without the finer mesh. Energies count from the landing from above, and the images' include the smearing's entropy.", "steps": [{"minimum_eV": 0.0, "height_A": 1.31, "nearest_neighbours_A": {"N": [2.23, 2.23], "O": [2.3, 2.31]}}, {"hop": "climbed", "top_eV": 2.18, "images_height_A": [1.31, 1.31, 1.37, 1.32, 0.21, -0.89, -1.1], "images_eV": [0.0, 0.7, 0.93, 0.94, 2.18, 0.72, 0.53], "images_cell_moment_muB": [0, 0, 0, 0, 0, 0, 0]}, {"minimum_eV": 0.53, "height_A": -1.1, "nearest_neighbours_A": {"O": [2.18], "C": [2.27], "N": [2.33, 2.45]}}, {"hop": "climbed", "top_eV": 1.62, "images_height_A": [-1.1, -1.28, -1.32, -1.33, -1.31], "images_eV": [0.53, 1.46, 1.61, 0.1, 0.0], "images_cell_moment_muB": [0.0, 1.0, 0.9, 0.0, 0.0]}, {"minimum_eV": 0.0, "height_A": -1.31, "nearest_neighbours_A": {"N": [2.23, 2.23], "O": [2.3, 2.31]}}], "crosses_this_far_from_the_axis_A": 0.8}, "structures": {"about": "Cartesian positions in Å, from r²SCAN+rVV10, of the guest and of 24 of the sheet's atoms about its way.", "cell": [[14.728, 0.0, 0.0], [-7.364, 12.755, 0.0], [0.0, 0.0, 14.0]], "empty": ["C -1.78 2.49 0.00", "O -0.57 1.84 0.00", "C 1.82 -3.90 0.00", "O 0.57 -1.84 0.00", "C 1.78 -2.49 0.00", "N 1.84 0.41 0.00", "C 2.99 -0.27 0.00", "C 0.62 2.51 0.00", "C 1.84 1.75 0.00", "C 0.63 3.90 0.00", "C 2.97 -1.73 0.00", "C 4.23 -2.45 0.00", "C 4.28 0.38 0.00", "C 3.06 2.50 0.00", "C -4.28 -0.38 0.00", "C -4.29 -1.79 0.00", "C -3.06 -2.50 0.00", "C -2.99 0.27 0.00", "N -1.84 -0.41 0.00", "C -2.97 1.73 0.00", "C -0.63 -3.90 0.00", "C 0.61 -4.62 0.00", "C -1.84 -1.75 0.00", "C -0.62 -2.51 0.00"], "landing_from_above": ["Sn 0.00 -0.01 1.38", "C -1.80 2.51 0.10", "O -0.55 1.85 0.14", "C 1.81 -3.90 0.03", "O 0.55 -1.85 0.10", "C 1.80 -2.51 0.08", "N 1.81 0.44 0.16", "C 2.99 -0.29 0.12", "C 0.66 2.56 0.01", "C 1.84 1.81 0.02", "C 0.63 3.94 -0.04", "C 2.98 -1.73 0.11", "C 4.24 -2.45 0.08", "C 4.25 0.37 0.06", "C 3.07 2.51 -0.04", "C -4.25 -0.37 0.04", "C -4.29 -1.79 -0.02", "C -3.07 -2.51 -0.07", "C -2.99 0.29 0.11", "N -1.81 -0.44 0.14", "C -2.98 1.73 0.12", "C -0.63 -3.94 -0.07", "C 0.60 -4.64 -0.03", "C -1.84 -1.81 -0.01", "C -0.66 -2.56 -0.03"], "top_of_the_path": ["Sn 0.25 -0.76 0.00", "C -1.80 2.48 0.01", "O -0.57 1.81 -0.06", "C 1.84 -3.87 -0.30", "O 0.99 -1.95 -1.51", "C 1.94 -2.52 -0.75", "N 1.87 0.41 -0.27", "C 3.09 -0.32 -0.33", "C 0.64 2.51 -0.08", "C 1.84 1.79 -0.14", "C 0.62 3.91 -0.01", "C 3.09 -1.75 -0.42", "C 4.30 -2.46 -0.18", "C 4.29 0.37 -0.18", "C 3.07 2.50 -0.08", "C -4.31 -0.36 0.20", "C -4.36 -1.79 0.26", "C -3.18 -2.53 0.37", "C -3.05 0.30 0.20", "N -1.93 -0.46 0.31", "C -3.00 1.73 0.08", "C -0.63 -3.87 0.20", "C 0.60 -4.56 -0.08", "C -1.99 -1.82 0.44", "C -0.78 -2.50 0.43"]}, "run_times": ["relaxation with r²SCAN+rVV10 in our DFT code (2 atoms): 4 s on 8 vCPUs (AMD EPYC).", "starting structures, relaxed by the learned potential PET-MAD-S 1.6 (70 atoms): 54 s on 4 vCPUs (AMD EPYC).", "r²SCAN+rVV10 relaxations in our DFT code, with searches for lower electronic states, 8 runs (70 to 71 atoms): 152 to 719 s each on 16 vCPUs (AMD EPYC, Intel Xeon).", "a search for resting places and paths, by the learned potential PET-MAD-S 1.6 (71 atoms): 669 s on 8 vCPUs (AMD EPYC).", "r²SCAN+rVV10 climbing elastic band in our DFT code, with a search for lower electronic states at its top, 3 runs (71 atoms): 478 to 1,618 s each on 16 vCPUs (AMD EPYC).", "single points in our DFT code, with searches for lower electronic states, by r²SCAN+rVV10, rev-vdW-DF2, RPBE, 4 runs (1 to 71 atoms): 248 to 505 s each on 16 vCPUs (AMD EPYC, Intel Xeon).", "HSE06+rVV10 single point in our DFT code, started from r²SCAN+rVV10's, with searches for lower electronic states, 2 runs (71 atoms): 38 to 39 s each on one H100.", "single points in our DFT code, with searches for lower electronic states, by r²SCAN+rVV10 (70 atoms): 974 s on 16 vCPUs (Intel Xeon).", "HSE06+rVV10 single point in our DFT code, started from r²SCAN+rVV10's, with searches for lower electronic states, 2 runs (1 to 70 atoms): 38 to 43 s each on one H200.", "r²SCAN+rVV10 relaxation of the solid metal in our DFT code (2 atoms): 47 s on 8 vCPUs (AMD EPYC)."]}